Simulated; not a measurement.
{"formula": "SrZnMnF6", "space_group": "P312", "property": "orbital make-up of the electronic states", "method": {"name": "r²SCAN+U (U = 1.7 eV on Mn), with Löwdin's projections of the states", "program": "our DFT code", "known_error": "In our tests on eleven compounds of Cr to Ni, VASP's U, which acts on other orbitals than our DFT code's, gave the d states 1 to 9 points more of the valence edge, in one made the lowest empty state another band's, and moved the d states' centre up by up to 0.4 eV and the anion's p down by up to 0.6 in the five where those were compared, while another choice of orbitals often changes a share by 10 to 60% of itself."}, "notes": ["Our DFT code projects the states on free atoms' orbitals, made orthogonal by Löwdin's method, and our own script averages over energy, so counts and shares are approximate.", "A shell's centre is the mean energy of the middle 80% of its filled states, over all its element's atoms, and its marks are the means around their 10% and 90% points. Its count includes its share of the bonds, so a formally empty shell has one too.", "What a shell has below the lowest energy that is counted, as in the 2s bands of N, O and F, is left out, so its count can be short.", "In our tests against measurement (in arXiv:1505.05245 and arXiv:2007.11150), r²SCAN put the d states of Zn and Cd 1.6 to 3.2 eV too high.", "Energies are from the valence-band top, and states are counted down to −12 eV, or −17 for Zn 3d. A shell may have gaps between its marks, so its centre is a mean and needn't be a level. Weight in a distant band can pull a mark far out, and the centre too.", "The U lowers the filled states of the shell that it acts on and raises the empty ones, so these figures depend on its size.", "The shares of the highest filled and the lowest empty state are means over any states that are degenerate with them. Those within 0.3 eV can differ, since a flatter band nearby can outweigh that state.", "The empty d shell of Sr is projected on for the shares, and not for the counts.", "The d shell of Sr is wide enough to take in part of the neighbours' states, so its weight in the filled states can be too high.", "The remaining notes are on the crystal's structure and ground state.", "In our tests on five chlorides and bromides, the gap in r²SCAN with a U was up to 1.5 eV too narrow. We have tested no fluoride, whose gap may be several eV too narrow.", "r²SCAN+U can choose the wrong magnetic order, or give one to a crystal that really has none."], "caution": "Some of these results are doubtful; see the notes after them.", "values": {"filled_shells": {"Zn 3d": {"electrons_per_atom": 10.0, "centre_eV": -4.55, "lower_mark_eV": -5.9, "upper_mark_eV": -2.3}, "Mn 3d": {"electrons_per_atom": 5.1, "centre_eV": -1.64, "lower_mark_eV": -5.0, "upper_mark_eV": -0.1}, "F 2p": {"electrons_per_atom": 5.8, "centre_eV": -4.24, "lower_mark_eV": -5.8, "upper_mark_eV": -2.7}}, "shares_within_0.3_eV_of_the_valence_band_top_percent": {"Mn 3d": 70, "F 2p": 28, "Sr 4d": 1, "the rest": 2}, "shares_within_0.3_eV_of_the_conduction_band_bottom_percent": {"F 2p": 4, "the rest": 95}, "shares_of_the_highest_filled_state_percent": {"Mn 3d": 68, "F 2p": 30, "the rest": 2}, "shares_of_the_lowest_empty_state_percent": {"F 2p": 3, "the rest": 97}, "other_spins_edge_below_the_valence_band_top_eV": 2.11, "other_spins_edge_above_the_conduction_band_bottom_eV": 0.3, "top_and_bottom_have_opposite_spins": false}, "structure": {"cell": {"a": 5.428, "c": 5.188}, "sites": [["Sr", "1a", 0, 0, 0], ["Zn", "1d", "1/3", "2/3", 0.5], ["Mn", "1f", "2/3", "1/3", 0.5], ["F", "6l", 0.0114, 0.3654, 0.283]], "relaxed_in": "r²SCAN+U (U = 1.7 eV on Mn)", "starting_structure": "a calculated one from the Alexandria database"}, "ground_state": {"method": "r²SCAN+U", "program": "our DFT code", "energy_above_hull_meV_per_atom": 27, "magnetic_order": "ferromagnetic", "kind_of_order_is_decided_in_this_method": false}, "notes_on_the_results": {"notes": ["The rest of the states lies in shells that aren't named, such as most elements' outer s, or in no orbital, as between the atoms. At the conduction-band bottom it is so large that the named shells are a poor description. Most metals' empty p shells aren't projected on, so their neighbours' counts and shares take in part of that weight.", "The remaining notes are on the crystal's structure and ground state.", "The magnetic order is undecided, since the lowest states are too close to rank with confidence.", "The gap depends on the order: in r²SCAN+U and on the same k-points, another state, with opposed spins and no net moment, has a gap that is 0.17 eV wider."]}, "run_times": {"this_property": ["Our DFT code, r²SCAN+U single point with density of states, 2 runs (9 atoms, 180 k-points, 1,584-point k-mesh for the density of states, spin-polarised): 31 to 42 s each on 16 vCPUs (AMD EPYC).", "Of these, the runs added for the analysis of the shells (methods run: r²SCAN+U) used 11 vCPU-minutes.", "Of these, the runs added for the analysis of the band edges (methods run: r²SCAN+U) used 8.3 vCPU-minutes.", "A calculation may also rest on runs that weren't added for it."]}}